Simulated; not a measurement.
{"formula": "Ca3MoN3", "space_group": "P6_3/m", "property": "relaxed structure and formation energy", "method": {"name": "r²SCAN", "program": "dft", "known_error": "On compounds other than oxides and halides in our tests, it missed measured formation enthalpies by 0.06 eV per atom and volumes by 1.6% on average. Its competing phases and elements may have used one too. Put on one zero, their energies agreed within 0.13 meV per atom in nine of ten, but about one magnetic run in fifty ended in another state."}, "notes": ["A learned potential took the relaxation's first steps, and DFT finished it. No distortion of lower symmetry was looked for, except any that an order of spins or orbitals brings, so the crystal may be unstable against one.", "The hull is built from a list of measured and predicted phases of these elements, in the same method. Most of those were relaxed by a learned potential and then loosely by DFT, which in a few left the potential's cell as it was.", "In our tests the cohesive energies of 22 transition metals missed by 0.4 eV per atom on average, and a compound carries its elements' errors in proportion.", "The states at the Fermi level are averaged over about 0.1 eV.", "The formation energy is relative to fcc Ca, bcc Mo and N₂ molecules.", "r²SCAN can give a metal moments that are too large, or that the real one lacks, and can choose the wrong order."], "caution": "Some of these results are doubtful; see the notes after them.", "structure": {"cell": {"a": 7.502, "c": 5.055}, "sites": [["Ca", "6h", 0.3453, 0.1072, 0.25], ["Mo", "2c", "1/3", "2/3", 0.25], ["N", "6h", 0.1231, 0.7291, 0.25]], "relaxed_in": "r²SCAN", "before_relaxation": {"source": "a calculated one from the Materials Project", "space_group": "P6_3/m", "cell": {"a": 7.516, "c": 5.067}, "sites": [["Ca", "6h", 0.3463, 0.1074, 0.25], ["Mo", "2c", "1/3", "2/3", 0.25], ["N", "6h", 0.1232, 0.7285, 0.25]]}}, "values": {"formation_energy_eV_per_atom": -0.998, "energy_above_hull_meV_per_atom": 66, "cohesive_energy_eV_per_atom": 4.75, "band_gap_eV": 0.0, "states_at_fermi_level_per_eV_per_atom": 0.3, "unenhanced_sommerfeld_coefficient_mJ_per_K2_per_mol_of_atoms": 0.71, "density_g_per_cm3": 3.48, "volume_Å3_per_atom": 17.6, "magnetic_order": "ferromagnetic", "kind_of_order_is_decided_in_this_method": false, "net_moment_μB_per_formula_unit": 0.92, "dimensions_of_bonding": 3, "is_polar": false, "nearest_neighbours_Å": {"Mo–N": 1.86, "Ca–N": 2.47}, "neighbours": {"Ca": "5 N (4 at 2.47 to 2.55 and 1 at 3.19 Å)", "Mo": "3 N at 1.86 Å [MoN₃ trigonal plane]", "N": "1 Mo at 1.86 Å and 5 Ca (4 at 2.47 to 2.55 and 1 at 3.19 Å)"}, "shortest_distances_of_other_pairs_Å": {"Ca–Mo": 3.26, "Ca–Ca": 3.41}, "lowest_mixture_of_other_formulas": [{"formula": "Ca3MoN4", "space_group": "Pmn2_1", "share_of_atoms": 0.686, "formation_energy_eV_per_atom": -1.209, "structure_is_from": "OQMD"}, {"formula": "Ca2N", "space_group": "R-3m", "share_of_atoms": 0.257, "formation_energy_eV_per_atom": -0.897, "structure_is_from": "the Materials Project"}, {"formula": "Mo", "share_of_atoms": 0.057}], "energy_above_that_mixture_meV_per_atom": 62}, "notes_on_the_results": {"notes": ["The crystal lies 66 meV per atom above another structure of this formula, one built by analogy with a form of Ca₃CrN₃, in space group Cmcm. That structure has a formation energy of −1.064 eV per atom and 16.3 Å³ per atom, and is listed with 14 atoms in its primitive cell. On its own mesh of k-points, that structure's gap is zero in r²SCAN (a full calculation may find another magnetic order, and a gap that differs by about 1 eV).", "The magnetic order is undecided, since no order with opposed spins was tried."]}, "run_times": {"relaxation_and_ground_state": ["The learned potential PET-MAD, first guess at the structure, which DFT may not use (14 atoms): 16 s on 4 vCPUs (AMD EPYC).", "r²SCAN single point, 4 runs (14 atoms): from 10 s (175 k-points, light settings) to 19 s (175 k-points, spin-polarised, light settings) on 4 vCPUs (AMD EPYC), summing to 61 s.", "r²SCAN single point, 2 runs (14 atoms, 490 k-points): 11 s and 20 s (spin-polarised) on 16 vCPUs (AMD EPYC).", "r²SCAN relaxation, 2 runs (14 atoms, 200 k-points): 14 s (8 steps) and 29 s (spin-polarised, 7 steps) on 16 vCPUs (AMD EPYC).", "r²SCAN single point with band energies, 3 runs (14 atoms, 490 k-points, spin-polarised): from 19 s (bands at 37 k-points) to 28 s (bands at 124 k-points) on 16 vCPUs (AMD EPYC), summing to 66 s.", "Together these used 42 vCPU-minutes."]}}